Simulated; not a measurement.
{"formula": "YCoO3", "space_group": "Pnma", "property": "Seebeck coefficient against doping and temperature", "of": {"carriers": "electrons"}, "method": {"name": "Boltzmann equation at a constant relaxation time, on r²SCAN+U's bands with spin–orbit coupling", "program": "The DFT code and BoltzTraP2 26.3.1", "known_error": "In our only tests with gaps over 1 eV in r²SCAN, on three oxides and TiCoSb, whose gaps reach 2.2 eV, it fell short of all 14 measured coefficients, typically by a third."}, "notes": ["BoltzTraP2 interpolated the bands from 204 k-points that symmetry leaves distinct, and misses further points near the edges by about 2 meV.", "Each mass is that of one parabolic band with as many electrons and the same conductivity or Seebeck coefficient.", "The values without an axis are for grains of all orientations side by side.", "While one sign of carrier conducts, the coefficient depends on how the relaxation time changes with energy, and not on its length. The second set of values has scattering in proportion to the density of states, which in doped crystals missed measurements by more, nearly always falling short, and sometimes had the wrong sign.", "Doping only moves the Fermi level in the static crystal's bands, which is crude at 10²¹ per cm³. Phonon drag and polarons are left out, and whether the crystal can be so doped or so heated isn't calculated.", "The remaining notes are on the crystal's structure and ground state.", "A real form can lie above another if it is made at high pressure or temperature. DFT can also misrank two forms, as r²SCAN puts rutile above anatase, and hcp Co above bcc.", "In a compound of low-spin Fe, Co or Ni without moments, the gap in r²SCAN+U can be too wide as well as too narrow."], "caution": "Some of these results are doubtful; see the notes after them.", "values": {"net_doping_per_cm3": [1e+18, 1e+19, 1e+20, 1e+21], "seebeck_coefficient_microvolt_per_K": {"300 K": [-659, -461, -270, -121], "600 K": [-766, -568, -371, -186], "900 K": [-814, -616, -418, -224]}, "seebeck_coefficient_with_scattering_by_density_of_states_microvolt_per_K": {"300 K": [-574, -377, -190, -67], "600 K": [-694, -497, -302, -139], "900 K": [-763, -564, -368, -187]}, "seebeck_coefficient_by_axis_microvolt_per_K": {"a": {"300 K": [-650, -453, -262, -111], "600 K": [-755, -556, -360, -177], "900 K": [-805, -607, -409, -217]}, "b": {"300 K": [-840, -642, -446, -200], "600 K": [-851, -652, -452, -237], "900 K": [-863, -665, -466, -260]}, "c": {"300 K": [-650, -453, -261, -107], "600 K": [-752, -554, -357, -174], "900 K": [-802, -604, -406, -214]}}, "conductivity_over_relaxation_time_1e18_per_ohm_m_s": {"300 K": [0.021, 0.21, 2.1, 19], "600 K": [0.019, 0.19, 1.9, 18], "900 K": [0.017, 0.17, 1.7, 17]}, "conductivity_over_relaxation_time_by_axis_1e18_per_ohm_m_s": {"a": {"300 K": [0.03, 0.3, 2.9, 25], "600 K": [0.024, 0.24, 2.4, 22], "900 K": [0.022, 0.22, 2.1, 20]}, "b": {"300 K": [0.0027, 0.028, 0.31, 7.2], "600 K": [0.0071, 0.071, 0.73, 9.0], "900 K": [0.009, 0.09, 0.91, 9.8]}, "c": {"300 K": [0.03, 0.3, 3.0, 25], "600 K": [0.024, 0.24, 2.4, 22], "900 K": [0.021, 0.21, 2.1, 20]}}, "fermi_level_above_the_conduction_band_bottom_eV": {"300 K": [-0.13, -0.07, 0.0, 0.09], "600 K": [-0.32, -0.2, -0.08, 0.06], "900 K": [-0.54, -0.36, -0.18, 0.02]}, "conductivity_mass_in_electron_masses": {"300 K": [1.3, 1.3, 1.4, 1.5], "600 K": [1.5, 1.5, 1.5, 1.6], "900 K": [1.6, 1.6, 1.6, 1.7]}, "seebeck_mass_in_electron_masses": {"300 K": [3.6, 3.6, 3.7, 4.5], "600 K": [4.1, 4.1, 4.1, 4.2], "900 K": [4.0, 4.0, 4.0, 3.9]}, "highest_power_factor_over_relaxation_time_1e10_W_per_m_K2_s": {"300 K": 27, "600 K": 61, "900 K": 84}, "doping_at_that_power_factor_per_cm3": {"300 K": 1e+21, "600 K": 1e+21, "900 K": 1e+21}, "seebeck_coefficient_at_that_power_factor_microvolt_per_K": {"300 K": -121, "600 K": -186, "900 K": -224}, "gap_of_these_bands_eV": 1.91}, "structure": {"cell": {"a": 5.404, "b": 7.372, "c": 5.145}, "sites": [["Y", "4c", 0.0678, 0.25, 0.4825], ["Co", "4a", 0, 0, 0], ["O", "4c", 0.4737, 0.25, 0.5961], ["O", "8d", 0.2004, 0.5488, 0.6956]], "relaxed_in": "r²SCAN+U (U = 2.3 eV on Co)", "starting_structure": "a calculated one from the Materials Project"}, "ground_state": {"method": "r²SCAN+U", "program": "dft", "energy_above_hull_meV_per_atom": 17, "magnetic_order": "none"}, "notes_on_the_results": {"notes": ["The bands have a gap of 1.91 eV, against a gap of 1.92 eV without spin–orbit coupling.", "Within 0.3 eV of their bottom, the conduction bands have minima at Γ (one valley), at the zone-boundary point k = (0, 0.5, 0) (one valley, 0.03 eV higher), at the zone-boundary point k = (0.5, 0, 0.5) (one valley, shared by 2 bands, 0.09 eV higher) and at Γ (one valley, 0.15 eV higher). Here k is in the reciprocal axes of the conventional cell. Valleys with a barrier of under 15 meV between them count as one.", "The highest power factor is sought among the dopings of 10¹⁷ to 10²¹ per cm³ that give the coefficient the carriers' own sign, and leave the Fermi level within 0.5 eV of the gap. At 300, 600 and 900 K it is still rising at one of those limits.", "The remaining notes are on the crystal's structure and ground state.", "The crystal lies 17 meV per atom above another structure of this formula, one from our own calculations in space group P2_1/m."]}, "run_times": {"this_property": ["r²SCAN+U+SOC single point with band energies, 2 runs (20 atoms, 54 k-points): 24 s (bands at 45 k-points) and 75 s (bands at 195 k-points) on 16 vCPUs (AMD EPYC).", "BoltzTraP2, band interpolation and Boltzmann transport (20 atoms, 20 bands, 204 irreducible k-points): 6 s on 4 vCPUs (AMD EPYC).", "BoltzTraP2, band interpolation and search for valleys (20 atoms, 20 bands, 204 irreducible k-points): 3 s on 4 vCPUs (AMD EPYC).", "Together these used 27 vCPU-minutes."]}}